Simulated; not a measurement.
{"fragment": "CF2O", "formula": "COF2", "face": "Pt(111)", "about": "Part of a network of reactions for the thermal atomic layer deposition of Pt on itself. The slab was cut from the crystal at rev-vdW-DF2's lattice (a = 3.954 Å), and is 6.8 Å thick, with its lowest 50% of atoms held. In rev-vdW-DF2's tests of this slab with Cl, CO and an adatom, a finer k-mesh than the energies' moved an energy of adsorption by up to 0.02 eV (1.5%), a wider cell (where the site was the same) by 0.03 eV (1.7%), and more held layers by 0.04 eV (2.7%), where the percentages are of those energies' mean size.", "method": "Plane-wave PAW DFT. rev-vdW-DF2 made the structures and vibrations, from starts that learned potentials proposed, and r²SCAN+rVV10, optB88-vdW and RPBE are single points on those structures. optB88-vdW is close kin to rev-vdW-DF2, so their agreement shows little, and RPBE has no dispersion, so it binds large fragments too weakly. A star marks what is adsorbed. Each fragment is alone in its cell on a clean face, where a film that grows is crowded and rough. Energies are electronic, with no zero-point energy unless they say so. The slab is Pt76, with its lowest 38 atoms held, in a cell of 1.29 nm² by 22.5 Å, with a dipole correction. Its k-mesh is 2×2 shifted for structures and 3×3 shifted for energies, which are extrapolated from a Gaussian smearing of 0.2 eV. Each energy had a search for lower electronic states. rev-vdW-DF2's also tested for a magnet, and the other methods have spin only where it found one. Free molecules and solids were relaxed in rev-vdW-DF2 too, in cells and meshes of their own, and each method has one cutoff for them and the slab. Atoms count as bonded within 1.22 times the sum of their covalent radii plus 0.1 Å, and hollows of different stacking aren't told apart. Wavenumbers are with the slab held still, so by the reduced mass the stretch of a bond to one of its atoms is too low, by up to about half where that atom is much the lighter.", "search": "The learned potential PET-MAD relaxed 112 starts, which were made by docking it at random sites. It then tried 64 changes to the lowest. Another learned potential relaxed 144 more starts. DFT relaxed 5 of the proposed structures.", "known_errors": ["Against 9 binding energies of H, O and small molecules on Ru, Rh and Ir, derived from measurements, the mean absolute error was 0.33 eV (29% of the mean size) in rev-vdW-DF2, 0.49 (43%) in r²SCAN+rVV10, 0.33 (29%) in optB88-vdW and 0.29 (25%) in RPBE. In rev-vdW-DF2, all of them were too strong. RPBE's error is mostly that of NH₃ and two alkanes, which it binds too weakly or not at all. In rev-vdW-DF2, 7 differences between them of over 0.2 eV (0.61 on average) were 25% off, and 100% had the right sign. So rev-vdW-DF2 missed our pass mark (0.2 eV and 25%, with differences under 50% off and 85% right in sign). Trends between faces are barely tested. No measured case had a halogen, a precursor or a large ligand, or was on Mo or a compound.", "A random 75 early fragments were searched again, about three times as hard and from another seed. In rev-vdW-DF2 that found a state over 0.1 eV lower (3% of a mean formation energy) in 6 of them, by at most 0.8 eV. The larger ones among them had had about 50 to 65 starts on PET-MAD, where later ones have 112."], "first_starts_that_became_something_else_on_PET-MAD": {"CFO* + F*": 1}, "adsorption_energy_eV": {"reaction": "CF2O(g) → CF2O*", "rev-vdW-DF2": -0.2, "r²SCAN+rVV10": -0.31, "optB88-vdW": -0.27, "RPBE": 0.12, "range": "0.43 eV, 191% of their mean size (0.11 eV without RPBE)", "signs": "differ, but only by RPBE's"}, "formation_energy_eV": {"reaction": "H2O(g) + CH4(g) + 2 HF(g) → CF2O* + 4 H2(g)", "rev-vdW-DF2": 2.56, "r²SCAN+rVV10": 2.69, "optB88-vdW": 2.41, "RPBE": 3.11, "range": "0.70 eV, 26% of their mean size (0.28 eV without RPBE)", "signs": "agree"}, "desorption": {"about": "Whole, by detailed balance with an ideal gas, assuming that every collision sticks with no barrier, on 15 sites a nm². It may react sooner. The adsorbate's atoms vibrate harmonically on a rigid slab, with imaginary modes and those under 50 cm⁻¹ raised to that, which understates the entropy of what is loosely bound.", "°C": [200, 300, 400], "rev-vdW-DF2_zero_point_change_on_adsorbing_eV": 0.02, "free_energy_of_adsorption_at_10_Pa_eV": {"rev-vdW-DF2": [0.87, 1.08, 1.28], "r²SCAN+rVV10": [0.76, 0.97, 1.17], "optB88-vdW": [0.8, 1.01, 1.21]}, "log10_rate_constant_per_s": {"rev-vdW-DF2": [13.2, 13.4, 13.5], "r²SCAN+rVV10": [12.1, 12.4, 12.7], "optB88-vdW": [12.5, 12.8, 13.0], "range": [1.1, 1.0, 0.8]}, "unbound_at_this_structure_or_too_weakly_bound_for_a_rate_in": ["RPBE"]}, "in_rev-vdW-DF2": {"bonded": "no bond to the slab", "bonds_to_the_slab_Å": "none, and the nearest contact is 3.19 Å", "own_bonds_Å": {"O1–C2": 1.18, "C2–F3": 1.33, "C2–F4": 1.33}, "bader_charge_e": -0.03, "bader_charges_e": {"O1": -1.12, "C2": 2.31, "F3": -0.61, "F4": -0.61}, "work_function_eV": {"clean": 5.95, "with_it": 5.83}, "largest_move_of_a_slab_atom_Å": 0.01, "wavenumbers_cm-1": "3 11 20 39 42 52 556 590 717 921 1152 1873", "poses_and_their_eV_above_it_on_the_structures_mesh": [["no bond to the slab", 0.0], ["O to 1 Pt; C to 1 Pt", 0.1], ["O to 2 Pt; C to 1 Pt", 0.19]], "structure_Å": "O1 0.00 0.00 3.18; C2 -1.16 -0.10 3.38; F3 -1.83 -1.24 3.51; F4 -2.02 0.90 3.51"}, "run_times": ["a search for a fragment's poses with the learned potential PET-MAD (80 atoms): 515 s on 16 vCPUs (AMD EPYC).", "relaxations with a learned potential, and not DFT (80 atoms): 14 s on one shared H100.", "rev-vdW-DF2 relaxation of a slab, 6 runs (76 to 80 atoms): 85 to 347 s each on 16 vCPUs (AMD EPYC, Intel Xeon).", "rev-vdW-DF2 single point on a slab, with a search for lower electronic states, 3 runs (76 to 80 atoms): 46 to 794 s each on 16 vCPUs (AMD EPYC, Intel Xeon).", "r²SCAN+rVV10 single point on a slab, with a search for lower electronic states, 2 runs (76 to 80 atoms): 208 to 299 s each on 16 vCPUs (AMD EPYC).", "optB88-vdW single point on a slab, with a search for lower electronic states, 2 runs (76 to 80 atoms): 71 to 142 s each on 16 vCPUs (AMD EPYC).", "RPBE single point on a slab, with a search for lower electronic states, 2 runs (76 to 80 atoms): 72 to 78 s each on 16 vCPUs (AMD EPYC).", "rev-vdW-DF2 force constants of an adsorbate by finite differences in the DFT code (80 atoms): 567 s on 16 vCPUs (AMD EPYC)."]}